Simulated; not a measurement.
{"formula": "Sr2Pt4In3Sb", "space_group": "P-4m2", "property": "relaxed structure and formation energy", "method": {"name": "r²SCAN", "program": "our DFT code", "known_error": "On alloys and other crystals with few anions or none in our tests, it missed measured formation enthalpies by 0.05 eV per atom and volumes by 1.5% on average. Its competing phases and elements may have used any of our builds. Put on one zero, their energies agreed within 0.13 meV per atom in nine of ten, but about one magnetic run in fifty ended in another state."}, "notes": ["A learned potential took the relaxation's first steps, and DFT finished it. No distortion of lower symmetry was looked for, except any that an order of spins or orbitals brings, so the crystal may be unstable against one.", "The values with spin–orbit coupling rest on a further run, with no atom moved. All the others leave it out. In our tests on six compounds, our DFT code and VASP differed by 0.01 eV per atom on average in the coupling's effect on the formation energy.", "The hull is built from a list of measured and predicted phases of these elements, in the same method. Most of those were relaxed by a learned potential and then loosely by DFT, which in a few left the potential's cell as it was.", "In our tests the cohesive energies of 22 transition metals missed by 0.4 eV per atom on average, and a compound carries its elements' errors in proportion.", "The states at the Fermi level are averaged over about 0.1 eV.", "A label such as Pt1 counts that element's sites, in the structure's order.", "Our list of phases has no other structure of this formula, so none was compared."], "values": {"formation_energy_eV_per_atom": -0.811, "energy_above_hull_meV_per_atom": 48, "cohesive_energy_eV_per_atom": 4.42, "band_gap_eV": 0.0, "states_at_fermi_level_per_eV_per_atom": 0.34, "unenhanced_sommerfeld_coefficient_mJ_per_K2_per_mol_of_atoms": 0.8, "density_g_per_cm3": 10.08, "volume_Å3_per_atom": 23.43, "magnetic_order": "none", "formation_energy_with_spin_orbit_eV_per_atom": -0.777, "band_gap_with_spin_orbit_eV": 0.0, "states_at_fermi_level_with_spin_orbit_per_eV_per_atom": 0.35, "dimensions_of_bonding": 3, "is_polar": false, "nearest_neighbours_Å": {"Pt–In": 2.66, "Pt–Sb": 2.69, "Sr–Pt": 3.42}, "neighbours": {"Sr": "8 Pt (4 at 3.42 and 4 at 3.67 Å), 7 In (4 at 3.57, 2 at 3.61 and 1 at 3.71 Å) and 2 Sb at 3.61 Å", "Pt1 and Pt2": "4 In at 2.69 Å, 4 Pt at 3.37 Å and 4 Sr at 3.42 Å", "Pt3": "3 In (1 at 2.66 and 2 at 2.69 Å), 2 Sb at 2.69 Å and 4 Sr at 3.67 Å", "In1": "4 Pt at 2.69 Å, 4 Sb at 3.37 Å and 4 Sr at 3.61 Å", "In2": "5 Pt (1 at 2.66 and 4 at 2.69 Å) and 5 Sr (4 at 3.57 and 1 at 3.71 Å)", "Sb": "4 Pt at 2.69 Å, 4 In at 3.37 Å and 4 Sr at 3.61 Å"}, "lowest_mixture_of_other_formulas": [{"formula": "SrPt2In2", "space_group": "P2_1/m", "share_of_atoms": 0.5, "formation_energy_eV_per_atom": -0.813, "structure_is_from": "Alexandria"}, {"formula": "SrPtSb", "space_group": "I4_1md", "share_of_atoms": 0.3, "formation_energy_eV_per_atom": -1.09, "structure_is_from": "Alexandria"}, {"formula": "PtIn", "space_group": "P6_3/mmc", "share_of_atoms": 0.2, "formation_energy_eV_per_atom": -0.626, "structure_is_from": "OQMD"}], "energy_above_that_mixture_meV_per_atom": 48}, "structure": {"cell": {"a": 4.761, "c": 10.339}, "sites": [["Sr", "2g", 0, 0.5, 0.2371], ["Pt", "1a", 0, 0, 0], ["Pt", "1b", 0.5, 0.5, 0], ["Pt", "2g", 0, 0.5, 0.6214], ["In", "1c", 0.5, 0.5, 0.5], ["In", "2g", 0, 0.5, 0.8787], ["Sb", "1d", 0, 0, 0.5]], "relaxed_in": "r²SCAN", "before_relaxation": {"source": "a calculated one from the Alexandria database", "space_group": "P-4m2", "cell": {"a": 4.814, "c": 10.366}, "sites": [["Sr", "2g", 0, 0.5, 0.2358], ["Pt", "1a", 0, 0, 0], ["Pt", "1b", 0.5, 0.5, 0], ["Pt", "2g", 0, 0.5, 0.621], ["In", "1c", 0.5, 0.5, 0.5], ["In", "2g", 0, 0.5, 0.879], ["Sb", "1d", 0, 0, 0.5]]}}, "notes_on_the_results": {"notes": ["The formation energy is relative to fcc Sr (ferromagnetic in r²SCAN, unlike the real metal; the moments lower that metal by about 8 meV per Sr atom), fcc Pt, tetragonal In and rhombohedral Sb.", "No lower state came from starting with parallel spins."]}, "run_times": {"relaxation_and_ground_state": ["The learned potential PET-MAD, first guess at the structure, which DFT may not use (10 atoms): 14 s on 4 vCPUs (AMD EPYC).", "Our DFT code, r²SCAN single point, 5 runs (10 atoms): from 15 s (144 k-points, light settings) to 31 s (384 k-points) on 4 vCPUs (AMD EPYC), summing to 1.9 min.", "Our DFT code, r²SCAN relaxation (10 atoms, 192 k-points, 5 steps): 15 s on 16 vCPUs (AMD EPYC).", "Our DFT code, r²SCAN single point with band energies (10 atoms, 192 k-points, bands at 121 k-points): 18 s on 16 vCPUs (AMD EPYC).", "Our DFT code, r²SCAN single point with density of states (10 atoms, 72 k-points, 576-point k-mesh for the density of states): 32 s on 4 vCPUs (AMD EPYC).", "Our DFT code, r²SCAN+SOC single point with density of states (10 atoms, 72 k-points, 576-point k-mesh for the density of states): 90 s on 16 vCPUs (Intel Xeon).", "Together these used 43 vCPU-minutes."]}}